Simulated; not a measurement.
{"material": "amorphous SiO₂/largely crystalline HfO₂ with an oxide layer of 75% Zr and 25% Dy", "family": "dipole layers between amorphous silica and largely crystalline hafnia", "design": {"dopant": "Dy", "codopant": "Zr", "share": 75}, "added_cations_1e14_per_cm2": {"Dy": 1.81, "Zr": 5.44}, "method": "Learned potentials made this structure. NEP89 quenched the two films, and PET-MAD relaxed them, and then, with every mass set to 25 u, melted the middle of the stack at 5000 K, held it at 3200 K for 4.5 ps, cooled it to 1400 K in 9 ps and then to 100 K, and relaxed it. r²SCAN in our DFT code at 500 eV (PAW, Γ point, dipole correction) then relaxed it for up to 12 steps, towards 0.12 eV/Å. Atoms tagged 0 stayed where the potentials put them, and those tagged 2 moved as one body. The undoped stacks' and crystalline oxides' values were calculated beforehand in our DFT code, with the same PAW files. A threshold shift is the vacuum step of a blank, which is the same stack with a layer of HfO₂, less this stack's. The learned potential is poor for open 4f shells, so it melted Y in place of Dy, and only the DFT relaxation tells the two apart. There Dy is trivalent, with its 4f electrons held in the core, so their levels are left out of the gap.", "check_against_measurements": "This method missed its check: for six elements, differences between mean shifts were 0.32 V off, where 0.25 was allowed and predicting no change gives 0.44. That supports a large change's direction, and not its size. The other quantities are unchecked. Measured with Dy alone, in other stacks: about −0.25 V from a 1 nm cap, of which an unknown share reached the interface (Van Elshocht et al., Journal of Vacuum Science and Technology B 27, 209, 2009). No measured shift was compared for Zr.", "limits": "There is no silicon channel, gate metal or fixed charge, and the layer was put at the interface by hand. The potentials have no explicit long-range electrostatics. PET-MAD's energies favour large dipoles more than r²SCAN's do, so it probably exaggerates differences between layers. The slab's free faces can set its gap. The melt's height is fixed by an assumed volume for each oxide, which the added thickness mostly repeats.", "note": "This is one small glass. Its step scatters from glass to glass by 0.6 to 1.2 V, depending on the layer, so only the mean of many is a prediction. A state's shares are as our DFT code divides it among the atoms, and another division would give other shares.", "caution": "Some of these results are doubtful; see the notes after them.", "zero_of_the_shifts": "The blank only adds HfO₂ to HfO₂, which should shift nothing, yet its vacuum step lies 0.26 ± 0.05 V from that of the stack with no layer, for an unknown cause. So the zero of these shifts is unsure by about that much, and those from the blank were mostly more negative than the measured ones. This layer's mean shift is negative from the blank and positive from the stack with no layer, so the calculation doesn't show which way it moves a threshold.", "threshold_shift_of_all_cells_V": {"mean": -0.199, "standard_error": 0.063, "cells": 128, "mean_from_the_stack_with_no_layer": 0.065}, "r2SCAN": {"vacuum_step_hafnia_less_silica_eV": -1.046, "slab_gap_eV": 4.234, "highest_filled_state_shares": {"O": 0.94, "Si": 0.0, "Hf": 0.01, "Dy": 0.03, "Zr": 0.01}, "lowest_empty_state_shares": {"O": 0.4, "Si": 0.0, "Hf": 0.6, "Dy": 0.0, "Zr": 0.0}, "threshold_shift_V": 0.272, "largest_force_left_eV_per_angstrom": 0.103, "dopants": {"Dy": {"effective_coordination_number": 4.45, "oxygen_bond_angstrom": 2.205, "share_of_its_oxygens_on_Si": 0.0, "share_of_its_oxygens_on_Hf": 0.78}, "Zr": {"effective_coordination_number": 4.85, "oxygen_bond_angstrom": 2.042, "share_of_its_oxygens_on_Si": 0.25, "share_of_its_oxygens_on_Hf": 0.58}}, "Si_O_Si_bridges": 45, "oxygens_on_one_Si": 6, "O_O_bonds": 0}, "structure_from_the_learned_potentials": {"cell_angstrom": [10.5, 10.5, 29.0], "elements": "O O O O O O Si O O O O Si O Si O O O O O O Si Si O O O Si O O Si Si O O Si O O O Si Si O O O Si O Si O Si O O O O O Si Si Si O O Si Si O Si O Si O Si O O O Si O O O Si O O O Hf O O O Hf Hf Hf O O O Hf Hf O O O O O O O O O O O Hf O O Hf O Hf O Hf O O Hf Hf O O Hf O O Hf Hf Hf O O O O O Hf Hf Hf O O O O O O Hf O O O Hf Hf O O Hf Hf O O O O Dy O O O O O O O O Zr O O Dy Zr O Zr Zr O Zr Zr O", "tags": "10001101011011010100010001101011110100110100101110011000110110110010001012112222121121221212222111111221211221212112211222212111121221121112221211111111111111111111111", "positions_angstrom": [[0.18, 5.43, 12.736], [0.661, 9.747, 8.05], [6.392, 0.08, 5.785], [7.056, 6.276, 7.675], [9.176, 0.874, 11.552], [6.6, 4.199, 9.417], [3.548, 4.322, 8.297], [1.033, 0.25, 12.477], [1.014, 5.761, 5.427], [1.727, 9.219, 10.462], [1.903, 6.681, 9.935], [2.032, 4.522, 5.726], [2.793, 2.589, 14.337], [6.469, 9.511, 9.815], [0.21, 8.219, 5.932], [8.722, 2.082, 9.32], [8.786, 9.761, 6.775], [3.907, 5.328, 9.48], [6.623, 9.384, 8.199], [3.448, 2.837, 8.944], [7.683, 5.137, 8.606], [4.715, 9.564, 12.194], [4.848, 4.446, 7.328], [6.923, 8.059, 5.85], [3.56, 4.6, 5.074], [0.398, 6.397, 9.428], [7.389, 2.816, 11.476], [0.083, 6.417, 7.838], [1.545, 10.3, 9.292], [8.781, 2.547, 7.799], [7.468, 8.406, 10.437], [3.835, 6.539, 11.858], [1.65, 9.275, 12.061], [5.677, 5.941, 14.703], [0.452, 0.403, 5.672], [0.336, 2.861, 11.907], [10.4, 6.648, 6.228], [6.131, 1.59, 6.352], [0.101, 4.917, 10.118], [8.805, 7.182, 12.276], [1.228, 3.154, 5.277], [0.667, 4.408, 11.573], [7.602, 1.926, 6.912], [0.953, 1.858, 6.238], [10.062, 7.651, 10.061], [5.069, 4.354, 5.721], [8.313, 5.963, 9.83], [5.034, 9.303, 10.586], [5.686, 8.544, 13.001], [2.431, 1.623, 6.848], [10.278, 2.245, 7.292], [0.238, 1.298, 11.495], [8.009, 1.572, 10.67], [3.51, 1.493, 8.04], [5.62, 2.829, 5.401], [5.017, 1.381, 7.506], [8.6, 7.309, 10.669], [6.355, 4.006, 11.022], [8.871, 6.285, 5.742], [3.002, 5.783, 10.73], [0.843, 1.094, 9.993], [7.275, 6.494, 6.083], [6.662, 5.395, 11.804], [10.186, 6.938, 13.128], [2.263, 4.556, 7.338], [8.531, 4.134, 7.667], [6.897, 0.498, 10.263], [10.399, 9.663, 6.604], [6.222, 5.468, 5.328], [3.064, 0.186, 8.849], [0.813, 8.069, 12.721], [7.186, 9.444, 6.664], [7.75, 8.885, 15.998], [4.049, 10.188, 23.914], [7.588, 6.683, 20.166], [9.387, 8.095, 19.811], [9.285, 2.541, 21.912], [7.545, 7.748, 23.868], [7.551, 10.19, 23.916], [5.796, 3.789, 23.496], [5.854, 2.788, 19.787], [7.548, 1.13, 22.391], [0.484, 1.41, 20.213], [7.594, 1.347, 20.234], [4.046, 2.495, 23.863], [0.593, 0.077, 18.116], [4.051, 6.375, 22.39], [9.298, 0.011, 22.102], [3.716, 0.815, 16.402], [4.045, 4.938, 23.922], [9.929, 7.114, 14.689], [2.291, 2.535, 21.911], [0.551, 4.935, 23.926], [9.293, 7.789, 21.91], [5.8, 0.012, 22.099], [9.492, 6.844, 18.131], [9.209, 9.482, 18.212], [7.412, 5.857, 16.605], [2.242, 2.732, 19.853], [3.994, 8.142, 15.662], [0.532, 6.684, 20.213], [5.8, 9.04, 23.488], [5.794, 2.538, 21.908], [4.013, 5.2, 18.381], [7.546, 4.94, 23.926], [9.308, 2.758, 19.856], [6.025, 4.155, 18.135], [0.541, 2.493, 23.866], [9.295, 3.79, 23.5], [5.711, 8.026, 19.798], [5.8, 5.259, 22.106], [4.079, 1.384, 20.231], [7.548, 6.378, 22.396], [4.031, 6.634, 20.247], [9.223, 1.54, 18.139], [2.302, 9.037, 23.489], [0.552, 6.372, 22.393], [7.493, 0.088, 18.607], [2.28, 4.514, 11.461], [2.307, 7.784, 21.904], [7.54, 2.496, 23.869], [4.055, 7.746, 23.862], [9.299, 5.262, 22.114], [2.342, 7.988, 19.695], [4.048, 1.126, 22.388], [0.636, 5.302, 18.41], [0.64, 9.203, 19.741], [7.507, 9.171, 20.029], [2.312, 1.391, 18.386], [0.556, 7.743, 23.86], [5.863, 1.399, 18.306], [2.3, 5.257, 22.104], [9.299, 9.041, 23.494], [4.093, 3.894, 19.896], [0.453, 9.413, 16.367], [0.549, 10.184, 23.919], [7.576, 5.418, 18.572], [4.092, 0.196, 18.482], [0.542, 3.952, 19.976], [2.296, 0.009, 22.1], [0.547, 1.125, 22.393], [2.297, 3.788, 23.496], [4.035, 9.187, 19.951], [5.801, 7.787, 21.904], [5.594, 6.686, 18.257], [0.41, 4.593, 16.495], [5.948, 7.712, 16.25], [4.152, 4.16, 16.54], [2.466, 9.411, 17.967], [4.881, 3.54, 11.486], [2.337, 6.526, 18.248], [5.815, 9.374, 18.103], [9.219, 4.184, 18.292], [7.929, 3.164, 15.802], [3.152, 9.223, 12.686], [5.521, 6.573, 12.875], [5.668, 3.107, 14.297], [4.87, 0.599, 12.619], [2.61, 9.553, 15.603], [6.202, 4.25, 15.856], [0.762, 1.699, 16.39], [4.37, 2.456, 13.102], [9.421, 8.077, 16.366], [7.555, 3.9, 20.109], [9.692, 3.038, 16.572], [2.686, 2.586, 16.306], [2.262, 3.96, 18.166]]}, "structure_after_r2SCAN": {"cell_angstrom": [10.5, 10.5, 29.0], "elements": "O O O O O O Si O O O O Si O Si O O O O O O Si Si O O O Si O O Si Si O O Si O O O Si Si O O O Si O Si O Si O O O O O Si Si Si O O Si Si O Si O Si O Si O O O Si O O O Si O O O Hf O O O Hf Hf Hf O O O Hf Hf O O O O O O O O O O O Hf O O Hf O Hf O Hf O O Hf Hf O O Hf O O Hf Hf Hf O O O O O Hf Hf Hf O O O O O O Hf O O O Hf Hf O O Hf Hf O O O O Dy O O O O O O O O Zr O O Dy Zr O Zr Zr O Zr Zr O", "tags": "10001101011011010100010001101011110100110100101110011000110110110010001012112222121121221212222111111221211221212112211222212111121221121112221211111111111111111111111", "positions_angstrom": [[0.199, 5.42, 12.72], [0.661, 9.747, 8.05], [6.392, 0.08, 5.785], [7.056, 6.276, 7.675], [9.208, 0.9, 11.573], [6.599, 4.202, 9.4], [3.548, 4.322, 8.297], [1.064, 0.244, 12.477], [1.014, 5.761, 5.427], [1.754, 9.218, 10.464], [1.923, 6.705, 9.899], [2.032, 4.522, 5.726], [3.018, 2.667, 14.283], [6.489, 9.509, 9.809], [0.21, 8.219, 5.932], [8.74, 2.079, 9.319], [8.786, 9.761, 6.775], [3.922, 5.344, 9.462], [6.623, 9.384, 8.199], [3.448, 2.837, 8.944], [7.683, 5.137, 8.606], [4.784, 9.56, 12.166], [4.848, 4.446, 7.328], [6.923, 8.059, 5.85], [3.56, 4.6, 5.074], [0.416, 6.403, 9.417], [7.406, 2.823, 11.46], [0.083, 6.417, 7.838], [1.552, 10.293, 9.29], [8.781, 2.547, 7.799], [7.47, 8.378, 10.409], [3.849, 6.596, 11.835], [1.695, 9.276, 12.062], [5.94, 6.013, 14.672], [0.452, 0.403, 5.672], [0.392, 2.866, 11.9], [10.4, 6.648, 6.228], [6.131, 1.59, 6.352], [0.134, 4.922, 10.106], [8.846, 7.194, 12.244], [1.228, 3.154, 5.277], [0.711, 4.414, 11.554], [7.602, 1.926, 6.912], [0.953, 1.858, 6.238], [10.075, 7.664, 10.034], [5.069, 4.354, 5.721], [8.351, 5.947, 9.816], [5.037, 9.328, 10.547], [5.795, 8.535, 12.908], [2.431, 1.623, 6.848], [10.278, 2.245, 7.292], [0.274, 1.3, 11.498], [8.041, 1.574, 10.675], [3.51, 1.493, 8.04], [5.62, 2.829, 5.401], [5.017, 1.381, 7.506], [8.618, 7.304, 10.641], [6.378, 4.017, 11.005], [8.871, 6.285, 5.742], [3.026, 5.823, 10.709], [0.856, 1.087, 9.993], [7.275, 6.494, 6.083], [6.686, 5.417, 11.765], [10.226, 6.937, 13.085], [2.263, 4.556, 7.338], [8.531, 4.134, 7.667], [6.95, 0.476, 10.278], [10.399, 9.663, 6.604], [6.222, 5.468, 5.328], [3.064, 0.186, 8.849], [0.881, 8.042, 12.692], [7.186, 9.444, 6.664], [8.108, 9.194, 16.311], [4.504, 10.044, 23.726], [8.052, 6.56, 19.993], [9.855, 8.02, 19.669], [9.74, 2.397, 21.724], [8.0, 7.603, 23.68], [8.006, 10.046, 23.728], [6.251, 3.644, 23.308], [6.346, 2.668, 19.598], [8.003, 0.986, 22.203], [0.911, 1.259, 19.951], [8.039, 1.215, 20.033], [4.502, 2.351, 23.675], [1.088, 0.074, 18.057], [4.506, 6.231, 22.202], [9.753, -0.133, 21.914], [4.085, 0.901, 16.237], [4.501, 4.794, 23.734], [9.926, 7.121, 14.635], [2.746, 2.39, 21.723], [1.006, 4.79, 23.738], [9.748, 7.644, 21.723], [6.255, -0.132, 21.911], [9.973, 6.819, 17.947], [9.798, 9.5, 18.185], [7.811, 5.915, 16.448], [2.746, 2.718, 19.726], [4.397, 8.315, 15.519], [0.965, 6.522, 20.038], [6.256, 8.896, 23.3], [6.249, 2.394, 21.72], [4.488, 5.187, 18.299], [8.001, 4.795, 23.738], [9.706, 2.64, 19.652], [6.467, 4.128, 17.976], [0.996, 2.348, 23.679], [9.75, 3.645, 23.313], [6.119, 7.978, 19.63], [6.255, 5.115, 21.918], [4.542, 1.284, 20.045], [8.003, 6.234, 22.208], [4.479, 6.518, 20.076], [9.512, 1.529, 17.9], [2.757, 8.893, 23.301], [1.007, 6.228, 22.206], [7.907, -0.07, 18.238], [2.312, 4.558, 11.441], [2.762, 7.64, 21.716], [7.996, 2.352, 23.681], [4.51, 7.601, 23.674], [9.755, 5.118, 21.926], [2.782, 7.924, 19.539], [4.503, 0.982, 22.201], [1.086, 5.214, 18.287], [1.127, 9.069, 19.703], [7.926, 9.032, 19.71], [2.783, 1.483, 18.21], [1.012, 7.599, 23.673], [6.325, 1.344, 18.076], [2.755, 5.112, 21.916], [9.754, 8.897, 23.306], [4.605, 3.8, 19.771], [0.888, 9.278, 16.18], [1.004, 10.04, 23.732], [8.047, 5.36, 18.37], [4.524, 0.189, 18.266], [0.956, 3.82, 19.803], [2.751, -0.136, 21.912], [1.002, 0.98, 22.205], [2.752, 3.644, 23.308], [4.439, 9.108, 19.786], [6.256, 7.643, 21.716], [6.001, 6.688, 18.069], [1.087, 4.2, 16.356], [6.314, 7.806, 16.135], [4.533, 4.175, 16.422], [2.844, 9.473, 17.829], [4.902, 3.555, 11.458], [2.762, 6.513, 18.067], [6.112, 9.33, 17.941], [9.694, 4.146, 18.056], [8.321, 3.226, 15.621], [3.21, 9.258, 12.685], [5.552, 6.572, 12.86], [5.985, 3.206, 14.145], [4.989, 0.57, 12.642], [2.968, 9.71, 15.412], [6.57, 4.292, 15.718], [1.133, 1.47, 16.319], [4.593, 2.463, 13.114], [9.798, 8.167, 16.324], [8.027, 3.804, 19.907], [10.07, 2.876, 16.371], [2.937, 2.721, 16.268], [2.763, 4.025, 18.153]]}, "notes_on_the_results": {"known_limit": "Where our DFT code holds a lanthanide's 4f shell in the core, it uses pslibrary's PAW files with an added f projector. That projector was set by agreement with VASP, so a repeat in VASP isn't wholly independent. "}, "run_times": ["melt and quench of 2 cells with the learned potential PET-MAD, 64 runs (167 atoms): 2,020 to 5,222 s each on 4 vCPUs (AMD EPYC, Intel Xeon).", "r²SCAN relaxation in our DFT code, 128 runs (167 atoms): 122 to 805 s each on 16 vCPUs (AMD EPYC, Intel Xeon).", "HSE06 single point in our DFT code, 4 runs (167 atoms): 458 to 646 s each on 16 vCPUs (AMD EPYC)."]}